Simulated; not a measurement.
{"material": "amorphous Ag₂₁Te₇₉", "family": "selector and phase-change alloys", "design": {"base": "Te", "second": "Ag", "second_percent": 21, "third": null, "third_percent": 0, "fourth": null, "fourth_percent": 0}, "nominal_atomic_percent": {"Ag": 21.0, "Te": 79.0}, "method": "One cell of this glass, which learned potentials quenched from the melt and DFT then relaxed. One cell's values scatter about the glass's. The melts were cooled under a load, which was chosen to bring six trial glasses near their measured densities. So fast a quench leaves more disorder than a real glass has, and the composition may really crystallise or unmix. VASP then calculated the cells in r²SCAN+rVV10 at one k-point, without spin. A learned potential proposes how the ions follow a strain or a field, and directions in which it slides are pinned. That can leave one cell's modulus a fifth too high. The moduli are Voigt's averages, an upper bound. Neighbours are counted within 0.4 Å of the sum of their covalent radii but not across four-membered rings, and their means are over the atoms. The mean bond length averages each kind of bond's median. The formation energy is from the elements' crystals and molecules, with no correction. The electrons' responses are plain r²SCAN's. The spectrum is of independent electrons on a finer mesh, with the empty bands raised by HSE06's shift. Tauc's line is fitted where α is 100,000 to 400,000 per cm. The index is at 1550 nm, from that spectrum alone. The index leaves out the defects' absorption, below the Tauc gap or under 0.25 eV in r²SCAN. A nearly gapless cell's index can be a fifth from the others'.", "check_against_measurements": {"summary": "Against measurements on chalcogenide films and glasses, this method's mean error, and its root-mean-square error in a change, were: density 3% low and 4% (32 cases, and 1 with no value); Young's modulus 14% low and 20% (32 cases); index 7% high and 11% (18 cases); dielectric constant κ 4% high and 24% (8 cases, and 2 with no value); Tauc gap 22% low and 29% (27 cases). Over amorphous materials of all sorts, they were 1% high and 2% for 50 bond lengths, and 1% high and 13% for 53 coordination numbers. Between like materials the Tauc gap did no better than predicting no change. There were too few cases to judge dielectric constant κ. No formation energy or thermal conductivity was compared.", "properties": {"density": {"bar": "met", "least_change_taken_as_resolved": "10%"}, "Young's modulus": {"bar": "missed, with an error in a change of 20%, against a bar of 13% and 44% for predicting no change", "least_change_taken_as_resolved": "22%"}, "refractive index": {"bar": "missed, with an error in a change of 11%, against a bar of 3.5% and 22% for predicting no change", "least_change_taken_as_resolved": "13%"}, "mean bond length": {"bar": "missed, with an error in a change of 2.7% among films, against a bar of 2% and 22% for predicting no change", "least_change_taken_as_resolved": "4%"}, "mean coordination number": {"bar": "missed, with an error in a change of 13% (15% among films), against a bar of 10% and 69% for predicting no change", "least_change_taken_as_resolved": "17%"}}, "failed": {"Tauc gap, between like materials": "an error in a change of 29%, against a bar of 9% and 24% for predicting no change"}}, "atoms_in_the_cell": {"Ag": 22, "Te": 81}, "density_g_per_cm3": 6.469, "youngs_modulus_gpa": 27.231, "mean_coordination": 3.417, "mean_bond_length_angstrom": 2.852, "formation_energy_ev_per_atom": 0.066, "bulk_modulus_gpa": 25.175, "shear_modulus_gpa": 10.317, "failures": [], "structure_from_the_learned_potential": {"cubic_cell_side_angstrom": 14.584, "positions_angstrom": {"Ag": [[9.701, 1.469, 2.031], [0.948, 8.717, 13.356], [7.034, 12.256, 11.549], [14.437, 0.326, 13.687], [10.907, 9.303, 10.585], [9.116, 4.274, 0.931], [14.398, 5.151, 6.289], [3.018, 5.986, 9.346], [5.523, 12.576, 6.643], [9.958, 4.418, 9.027], [11.242, 10.238, 7.792], [11.663, 7.101, 3.913], [3.461, 8.859, 6.313], [14.231, 6.243, 1.586], [14.267, 1.835, 9.165], [3.172, 11.806, 9.763], [0.623, 14.517, 4.397], [7.928, 7.181, 6.862], [6.755, 5.598, 4.682], [14.076, 8.603, 5.247], [5.097, 1.873, 11.018], [10.913, 9.15, 1.924]], "Te": [[8.601, 14.529, 5.42], [4.908, 13.857, 12.369], [13.596, 14.114, 2.138], [13.549, 8.729, 2.557], [8.892, 12.274, 1.022], [0.812, 4.355, 8.815], [0.727, 2.902, 4.715], [3.58, 3.488, 3.193], [0.978, 2.42, 0.727], [5.368, 7.978, 4.529], [9.775, 3.831, 4.978], [4.855, 0.526, 3.851], [1.544, 11.202, 11.991], [7.654, 10.322, 9.576], [9.12, 6.173, 3.035], [2.722, 6.924, 12.089], [2.235, 12.83, 14.202], [11.726, 2.467, 10.012], [10.323, 1.348, 7.704], [3.476, 2.244, 14.102], [7.769, 2.56, 11.001], [4.349, 9.166, 11.819], [9.719, 5.816, 12.952], [2.108, 8.554, 8.706], [11.613, 0.579, 13.77], [2.709, 13.115, 5.98], [7.904, 4.301, 7.045], [2.65, 3.092, 11.609], [13.069, 11.198, 5.628], [13.06, 4.04, 12.406], [10.819, 11.322, 3.921], [6.023, 0.432, 7.847], [4.823, 8.243, 0.679], [12.857, 4.46, 3.238], [7.239, 3.064, 13.802], [6.085, 4.38, 2.127], [8.359, 0.365, 14.389], [12.861, 8.738, 12.742], [13.669, 5.915, 10.454], [11.751, 7.052, 0.032], [3.595, 14.573, 9.376], [8.206, 8.724, 2.092], [6.793, 10.999, 14.18], [5.727, 14.193, 0.463], [1.11, 0.659, 11.151], [11.686, 3.124, 1.072], [4.339, 11.167, 2.579], [7.581, 9.548, 5.008], [9.665, 6.852, 10.355], [12.417, 2.153, 5.912], [2.469, 2.263, 6.864], [2.593, 14.491, 2.397], [8.039, 14.497, 9.769], [6.643, 7.664, 11.156], [13.371, 10.38, 9.638], [11.008, 14.151, 3.786], [11.701, 5.327, 6.891], [2.158, 8.893, 1.266], [8.923, 11.878, 7.563], [4.307, 5.742, 14.276], [11.576, 13.312, 7.688], [6.32, 12.451, 4.003], [2.347, 10.781, 4.504], [5.6, 7.216, 8.42], [4.507, 4.023, 5.986], [10.556, 7.867, 6.455], [0.095, 11.72, 1.193], [14.089, 0.1, 7.024], [14.077, 8.037, 8.018], [2.412, 6.16, 2.686], [1.697, 6.854, 5.247], [0.596, 4.906, 14.003], [11.21, 11.207, 14.35], [0.923, 11.931, 7.865], [5.294, 4.402, 8.863], [13.796, 12.752, 11.525], [5.112, 10.425, 8.257], [9.956, 11.606, 11.889], [8.197, 8.563, 13.698], [7.678, 2.112, 3.793], [11.077, 14.345, 11.179]]}}, "structure_relaxed_by_dft": {"cubic_cell_side_angstrom": 14.831, "positions_angstrom": {"Ag": [[9.506, 1.956, 2.027], [1.109, 8.886, 13.659], [7.347, 12.558, 11.766], [14.427, 1.106, 13.719], [11.481, 9.27, 10.942], [9.235, 4.671, 0.643], [0.343, 5.063, 6.212], [2.848, 5.859, 9.257], [5.619, 12.913, 6.592], [11.502, 5.221, 9.135], [11.425, 10.108, 8.164], [11.833, 7.393, 3.814], [3.823, 8.75, 6.517], [13.757, 6.442, 1.669], [14.128, 1.887, 9.908], [3.208, 12.327, 10.065], [0.425, 13.493, 4.205], [8.247, 6.809, 6.874], [7.227, 4.328, 5.522], [14.329, 9.179, 5.228], [5.016, 1.686, 11.476], [10.982, 9.945, 2.093]], "Te": [[8.854, 14.801, 5.55], [4.974, 13.879, 12.595], [13.68, 14.083, 1.964], [13.584, 9.107, 2.551], [8.886, 12.633, 0.762], [0.72, 4.162, 8.802], [0.654, 2.802, 4.563], [3.937, 3.45, 3.09], [0.799, 2.884, 0.723], [5.805, 7.081, 5.302], [10.246, 4.169, 5.293], [4.493, 0.746, 3.574], [1.726, 11.374, 12.251], [7.212, 10.538, 9.624], [9.328, 6.438, 2.81], [2.785, 6.944, 12.49], [2.345, 12.98, 14.593], [11.5, 2.648, 10.31], [10.566, 1.398, 7.761], [3.36, 2.56, 14.434], [7.587, 2.566, 11.15], [4.579, 8.998, 11.888], [10.556, 5.622, 12.964], [2.164, 8.452, 8.794], [11.764, 0.489, 13.889], [2.714, 13.37, 5.96], [8.865, 4.152, 7.827], [2.607, 3.039, 11.846], [13.607, 11.785, 5.761], [13.593, 3.795, 12.246], [11.04, 11.68, 4.333], [6.195, 0.384, 7.968], [4.722, 8.484, 1.151], [12.723, 4.336, 3.17], [7.097, 3.333, 14.195], [6.443, 4.383, 2.124], [8.24, 0.661, 14.643], [13.213, 8.932, 13.11], [14.011, 5.926, 10.395], [11.626, 7.458, 0.01], [3.768, 0.16, 9.377], [8.351, 8.961, 2.12], [6.89, 11.081, 14.18], [5.723, 14.467, 0.424], [1.125, 0.564, 11.484], [11.644, 3.108, 0.881], [4.599, 11.657, 2.751], [7.663, 9.445, 5.162], [10.002, 7.031, 10.615], [12.928, 2.24, 5.921], [2.209, 1.827, 6.764], [2.018, 0.079, 2.367], [8.182, 0.018, 10.064], [6.815, 7.391, 11.579], [13.762, 10.591, 9.726], [10.895, 14.338, 3.589], [12.308, 5.84, 6.519], [1.965, 8.928, 1.513], [9.383, 12.016, 8.452], [4.325, 6.064, 14.714], [11.911, 13.708, 7.841], [6.871, 12.11, 4.315], [2.758, 10.832, 4.642], [6.18, 7.177, 8.782], [4.49, 4.354, 6.081], [10.592, 8.215, 6.326], [14.695, 11.895, 0.669], [14.479, 0.44, 7.552], [14.327, 8.204, 7.994], [1.674, 6.345, 2.651], [1.555, 7.317, 5.233], [0.242, 5.325, 14.246], [11.132, 11.492, 14.421], [1.034, 12.178, 7.992], [5.238, 4.567, 8.91], [14.081, 12.818, 11.707], [4.824, 10.883, 8.284], [10.202, 11.732, 11.669], [8.427, 8.801, 13.969], [7.675, 2.023, 4.018], [11.334, 14.466, 11.243]]}}, "run_times": ["melt and quench on the learned potential PET-MAD-S 1.6 (with VASP's single points, to correct its pressure), 6 runs (97 to 104 atoms): 4,708 to 5,902 s each on 4 vCPUs (AMD EPYC).", "r²SCAN+rVV10 relaxation in VASP, 6 runs (97 to 104 atoms): 1,238 to 3,081 s each on 16 vCPUs (AMD EPYC).", "a step, with no result, 4 runs: 96 to 354 s each on 16 vCPUs (AMD EPYC).", "r²SCAN+rVV10 elastic constants in VASP, 5 runs (97 to 104 atoms): 1,398 to 2,462 s each on 16 vCPUs (AMD EPYC, Intel Xeon).", "HSE06 levels in VASP, 4 runs (97 to 104 atoms): 287 to 372 s each on 16 vCPUs (AMD EPYC).", "r²SCAN optical spectrum in VASP, 4 runs (97 to 104 atoms): 992 to 1,500 s each on 16 vCPUs (AMD EPYC).", "r²SCAN+rVV10 elastic constants in VASP, with no result: 298 s on 16 vCPUs (AMD EPYC)."]}